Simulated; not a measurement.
{"formula": "ZnGa6Al2", "space_group": "P-6m2", "property": "relaxed structure and formation energy", "method": {"name": "r²SCAN", "program": "dft", "known_error": "On alloys and other crystals with few anions or none in our tests, it missed measured formation enthalpies by 0.05 eV per atom and volumes by 1.5% on average. Its competing phases and elements may have used any of our builds. Put on one zero, their energies agreed within 0.13 meV per atom in nine of ten, but about one magnetic run in fifty ended in another state."}, "notes": ["A learned potential took the relaxation's first steps, and DFT finished it. No distortion of lower symmetry was looked for, except any that an order of spins or orbitals brings, so the crystal may be unstable against one.", "The hull is built from a list of measured and predicted phases of these elements, in the same method. Most of those were relaxed by a learned potential and then loosely by DFT, which in a few left the potential's cell as it was.", "The states at the Fermi level are averaged over about 0.1 eV.", "A label such as Ga1 counts that element's sites, in the structure's order.", "The formation energy is relative to hcp Zn, α-Ga and fcc Al.", "Our list of phases has no other structure of this formula, so none was compared."], "values": {"formation_energy_eV_per_atom": 0.129, "energy_above_hull_meV_per_atom": 129, "cohesive_energy_eV_per_atom": 2.73, "band_gap_eV": 0.0, "states_at_fermi_level_per_eV_per_atom": 0.39, "unenhanced_sommerfeld_coefficient_mJ_per_K2_per_mol_of_atoms": 0.93, "density_g_per_cm3": 5.8, "volume_Å3_per_atom": 17.11, "magnetic_order": "none", "dimensions_of_bonding": 3, "is_polar": false, "nearest_neighbours_Å": {"Ga–Ga": 2.64, "Ga–Al": 2.84, "Zn–Ga": 2.85}, "neighbours": {"Zn": "6 Ga at 2.85 Å and 6 Zn at 2.86 Å [anticuboctahedron]", "Ga1": "9 Ga (6 at 2.86 and 3 at 3.02 Å) and 3 Al at 2.88 Å [anticuboctahedron]", "Ga2": "7 Ga (1 at 2.64 and 6 at 2.86 Å) and 3 Al at 2.84 Å", "Ga3": "3 Zn at 2.85 Å and 9 Ga (6 at 2.86 and 3 at 3.02 Å) [anticuboctahedron]", "Al": "6 Ga (3 at 2.84 and 3 at 2.88 Å) and 6 Al at 2.86 Å [anticuboctahedron]"}, "lowest_mixture_of_other_formulas": [{"formula": "Ga", "share_of_atoms": 0.667}, {"formula": "Al", "share_of_atoms": 0.222}, {"formula": "Zn", "share_of_atoms": 0.111}], "energy_above_that_mixture_meV_per_atom": 129}, "structure": {"cell": {"a": 2.865, "c": 21.673}, "sites": [["Zn", "1a", 0, 0, 0], ["Ga", "2g", 0, 0, 0.2238], ["Ga", "2g", 0, 0, 0.4392], ["Ga", "2h", "1/3", "2/3", 0.1073], ["Al", "2h", "1/3", "2/3", 0.3328]], "relaxed_in": "r²SCAN", "before_relaxation": {"source": "a calculated one from the Alexandria database", "space_group": "P-6m2", "cell": {"a": 2.931, "c": 21.729}, "sites": [["Zn", "1a", 0, 0, 0], ["Ga", "2g", 0, 0, 0.2206], ["Ga", "2g", 0, 0, 0.4396], ["Ga", "2h", "1/3", "2/3", 0.1055], ["Al", "2h", "1/3", "2/3", 0.3308]]}}, "notes_on_the_results": {"notes": ["No lower state came from starting with parallel or opposed spins."]}, "run_times": {"relaxation_and_ground_state": ["The learned potential PET-MAD, first guess at the structure, which DFT may not use (9 atoms): 12 s on 4 vCPUs (AMD EPYC).", "r²SCAN single point, 6 runs: from 8 s (9 atoms, 288 k-points, light settings) to 28 s (18 atoms, 144 k-points, spin-polarised, light settings) on 4 vCPUs (AMD EPYC), summing to 98 s.", "r²SCAN single point, 3 runs (18 atoms, 144 k-points, spin-polarised, light settings): 11 to 19 s each on 16 vCPUs (AMD EPYC), summing to 43 s.", "r²SCAN relaxation (9 atoms, 338 k-points, 9 steps): 42 s on 4 vCPUs (AMD EPYC).", "r²SCAN relaxation (9 atoms, 867 k-points, 5 steps): 9 s on 16 vCPUs (AMD EPYC).", "r²SCAN single point with band energies (9 atoms, 392 k-points, bands at 136 k-points): 12 s on 16 vCPUs (AMD EPYC).", "Together these used 27 vCPU-minutes."]}}